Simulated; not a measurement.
{"formula": "RbTlSnI4", "space_group": "I4mm", "property": "effective masses", "method": {"name": "r²SCAN+rVV10 without spin–orbit coupling or phonons, as the bare bands' conductivity masses, averaged over each edge's carriers at 300 K", "program": "The DFT code and BoltzTraP2 26.3.1", "known_error": "Without spin–orbit coupling, masses in compounds of Tl, Pb, Bi, Po or At can be far off, and in our tests on two lead chalcogenides were about four times the measured ones or more."}, "notes": ["A carrier's mass is the harmonic mean over directions.", "The distance to the next band is the least at one k-point, among the states within 0.1 eV of the edge.", "Spin–orbit coupling on its heavy atoms can change the masses markedly.", "Values are capped at 50 mₑ. A heavier mass is only rough, and the interpolation's noise can make it far too light.", "Coordinates of k are in the reciprocal axes of the conventional cell.", "The remaining notes are on the crystal's structure and ground state.", "Without spin–orbit coupling, the gap in r²SCAN+rVV10 of a halide of Tl or Pb is typically about 10% too narrow.", "With spin–orbit coupling a gap in r²SCAN+rVV10 is usually too narrow, so it needn't be nearer the real one than the gap without."], "values": {"electron_mass_mₑ": 0.21, "electron_masses_by_direction_mₑ": {"in the ab plane": 0.14, "along c": 6.8}, "electron_density_of_states_mass_mₑ": 0.71, "effective_density_of_conduction_states_at_300_K_per_cm3": 1.5e+19, "conduction_bottom_at": "zone-boundary point k = (0.5, 0.5, 0)", "distance_to_the_next_conduction_band_eV": 0.0, "hole_mass_mₑ": 0.12, "hole_masses_by_direction_mₑ": {"in the ab plane": 0.078, "along c": "over 50"}, "hole_density_of_states_mass_mₑ": 0.44, "effective_density_of_valence_states_at_300_K_per_cm3": 7.4e+18, "valence_top_at": "zone-boundary point k = (0.5, 0.5, 0.5)", "distance_to_the_next_valence_band_eV": 1.56}, "structure": {"cell": {"a": 6.074, "c": 17.765}, "sites": [["Rb", "2a", 0, 0, 0], ["Tl", "2a", 0, 0, 0.2678], ["Sn", "2a", 0, 0, 0.6332], ["I", "2a", 0, 0, 0.4501], ["I", "2a", 0, 0, 0.8027], ["I", "4b", 0, 0.5, 0.133]], "relaxed_in": "r²SCAN+rVV10", "starting_structure": "a calculated one from the Alexandria database"}, "ground_state": {"method": "r²SCAN+rVV10", "program": "dft", "energy_above_hull_meV_per_atom": 94, "magnetic_order": "none"}, "notes_on_the_results": {"notes": ["The valence band comes within 0.02 eV of its top at the zone-boundary point k = (0.5, 0.5, 0) too.", "Holes, whose edge lies at the zone-boundary point k = (0.5, 0.5, 0.5): 0.078 mₑ in the ab plane and 55 along c, with a harmonic mean of 0.12. Their band comes within 0.02 eV of that edge at the zone-boundary point k = (0.5, 0.5, 0), where the gap counts as direct. Their density-of-states mass, with all bands and valleys, is 0.44 mₑ. At the edge's own wavevector, the next band lies 1.78 eV lower. Among the states within 0.1 eV of the edge, that vertical distance falls to about 1.56 eV."]}, "run_times": {"this_property": ["r²SCAN+rVV10 single point with band energies (7 atoms, 32 k-points, bands at 20 k-points): 23 s on 4 vCPUs (Intel Xeon).", "r²SCAN+rVV10 single point with band energies, 5 runs (7 atoms, 32 k-points): from 9 s (bands at 74 k-points) to 30 s (bands at 320 k-points) on 16 vCPUs, summing to 87 s.", "BoltzTraP2, band interpolation and Boltzmann transport (7 atoms, 3 bands, 515 irreducible k-points): 13 s on 4 vCPUs (Intel Xeon).", "Together these used 26 vCPU-minutes."]}}